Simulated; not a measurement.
{"formula": "NbMoS4", "space_group": "Pm", "property": "relaxed structure and formation energy", "method": {"name": "r²SCAN+rVV10", "program": "dft", "known_error": "On layered crystals in our tests, it missed measured formation enthalpies by 0.08 eV per atom and volumes by 1.9% on average. Its competing phases and elements may have used one too. Put on one zero, their energies agreed within 0.13 meV per atom in nine of ten, but about one magnetic run in fifty ended in another state."}, "notes": ["A learned potential took the relaxation's first steps, and DFT finished it. No distortion of lower symmetry was looked for, except any that an order of spins or orbitals brings, so the crystal may be unstable against one.", "The hull is built from a list of measured and predicted phases of these elements, in the same method. Most of those were relaxed by a learned potential and then loosely by DFT, which in a few left the potential's cell as it was.", "In our tests the cohesive energies of 22 transition metals missed by 0.4 eV per atom on average, and a compound carries its elements' errors in proportion.", "A label such as S1 counts that element's sites, in the structure's order.", "The formation energy is relative to bcc Nb, bcc Mo and orthorhombic S₈.", "Our list of phases has no other structure of this formula, so none was compared.", "Its gap is called direct or indirect in the zone of the magnetic cell, which is twice as large as the crystal's primitive cell and folds its bands.", "r²SCAN+rVV10 can choose the wrong magnetic order, or give one to a crystal that really has none."], "caution": "Some of these results are doubtful; see the notes after them.", "values": {"formation_energy_eV_per_atom": -1.095, "energy_above_hull_meV_per_atom": 13, "cohesive_energy_eV_per_atom": 5.28, "band_gap_eV": 0.13, "gap_is_direct": false, "least_direct_gap_eV": 0.31, "density_g_per_cm3": 4.7, "volume_Å3_per_atom": 18.69, "magnetic_order": "antiferromagnetic", "kind_of_order_is_decided_in_this_method": true, "net_moment_μB_per_formula_unit": 0.0, "dimensions_of_bonding": 2, "is_polar": true, "nearest_neighbours_Å": {"Mo–S": 2.41, "Nb–S": 2.45}, "neighbours": {"Nb": "6 S (4 at 2.45 and 2 at 2.47 Å), 4 Mo (2 at 3.22 and 2 at 3.32 Å) and 2 Nb at 3.27 Å [NbS₆ trigonal prism]", "Mo": "6 S (1 at 2.41, 3 at 2.42 and 2 at 2.43 Å), 4 Nb (2 at 3.22 and 2 at 3.32 Å) and 2 Mo at 3.27 Å [MoS₆ trigonal prism]", "S1": "2 Mo at 2.43 Å and 1 Nb at 2.47 Å", "S2": "2 Mo at 2.42 Å and 1 Nb at 2.47 Å", "S3": "1 Mo at 2.42 Å and 2 Nb at 2.45 Å", "S4": "1 Mo at 2.41 Å and 2 Nb at 2.45 Å"}, "lowest_mixture_of_other_formulas": [{"formula": "MoS2", "space_group": "P6_3/mmc", "share_of_atoms": 0.5, "formation_energy_eV_per_atom": -0.991, "structure_is_from": "the Materials Project"}, {"formula": "NbS2", "space_group": "P6_3/mmc", "share_of_atoms": 0.5, "formation_energy_eV_per_atom": -1.225, "structure_is_from": "the Materials Project"}], "energy_above_that_mixture_meV_per_atom": 13}, "structure": {"cell": {"a": 5.665, "b": 3.268, "c": 6.349, "beta": 107.42}, "sites": [["Nb", "1a", 0, 0, 0], ["Mo", "1b", 0.4888, 0.5, 0.9996], ["S", "1a", 0.5717, 0, 0.7485], ["S", "1a", 0.7401, 0, 0.2505], ["S", "1b", 0.0777, 0.5, 0.7407], ["S", "1b", 0.2514, 0.5, 0.2578]], "relaxed_in": "r²SCAN+rVV10", "before_relaxation": {"source": "a calculated one from the Materials Project", "space_group": "Pm", "cell": {"a": 5.703, "b": 3.286, "c": 6.538, "beta": 107.12}, "sites": [["Nb", "1a", 0, 0, 0], ["Mo", "1b", 0.4911, 0.5, 0.9998], ["S", "1a", 0.5734, 0, 0.7565], ["S", "1a", 0.7373, 0, 0.2429], ["S", "1b", 0.0828, 0.5, 0.7501], ["S", "1b", 0.2513, 0.5, 0.2492]]}}, "notes_on_the_results": {"notes": ["Through its 6 S, Nb shares edges with 2 Nb and 4 Mo. Through its 6 S, Mo shares edges with 4 Nb and 2 Mo.", "The strongest bonds, judged by their lengths, form layers, and the shortest contact between those is S–S at 3.49 Å.", "In r²SCAN+rVV10, a gap as narrow as this crystal's is often half the real one, or less."]}, "run_times": {"relaxation_and_ground_state": ["r²SCAN+rVV10 single point, 16 runs: from 5 s (6 atoms, 280 k-points, light settings) to 81 s (24 atoms, 72 k-points, spin-polarised, light settings) on 4 vCPUs, summing to 7.0 min.", "r²SCAN+rVV10 single point (12 atoms, 144 k-points, spin-polarised, light settings): 8 s on 16 vCPUs (AMD EPYC).", "r²SCAN+rVV10 relaxation, 6 runs: from 38 s (12 atoms, 400 k-points, spin-polarised, 4 steps) to 3.5 min (24 atoms, 200 k-points, spin-polarised, 4 steps) on 16 vCPUs, summing to 9.4 min.", "r²SCAN+rVV10 relaxation, 5 runs: from 16 s (6 atoms, 336 k-points, 6 steps) to 3.0 min (6 atoms, 320 k-points, spin-polarised, 8 steps) on 4 vCPUs, summing to 7.5 min.", "r²SCAN+rVV10 relaxation (12 atoms, 400 k-points, spin-polarised, 4 steps): 6 s on one H100 GPU.", "r²SCAN+rVV10 single point with band energies (12 atoms, 400 k-points, bands at 151 k-points, spin-polarised): 27 s on 16 vCPUs (AMD EPYC).", "r²SCAN+rVV10 single point with band energies (12 atoms, 400 k-points, bands at 81 k-points, spin-polarised): 6.6 min on 4 vCPUs (AMD EPYC 7R43).", "r²SCAN+rVV10 single point with band energies (12 atoms, 400 k-points, bands at 75 k-points, spin-polarised): 4 s on one H100 GPU.", "Together these used 4.1 vCPU-hours and 10 s of an H100."]}}